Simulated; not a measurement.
{"series": "The Σ9 (221)[1-10] symmetric tilt boundary in bcc crystals", "what_changes": "the crystal", "about": "These values are gathered from the members' own records, and the series may have further members that aren't given here. A pair of members is compared in the methods that have both. The methods disagree on it if two put it in opposite orders, each by more than any stated margin, and it's otherwise too close to tell if one is within that margin. Signs are counted likewise. A percentage is null where the mean size is within the margin. Agreement between methods doesn't show that they're right.", "quantities": [{"quantity": "the boundary's energy, in J/m²", "methods_and_checks": [{"for": ["Fe"], "about": "DFT at 0 K in the DFT code, on the lowest form that a search with potentials found, but for any that was set aside. The parted faces keep the boundary's repeat, with no larger reconstruction, and may keep part of the boundary. This sort missed its lab check, of clean boundaries in metals. The median of three of our higher-energy boundaries stood for a polycrystal. The energies were measured hot, and ours are at 0 K. Works of separation are unchecked."}, {"for": ["Mo", "Nb", "Ta", "W"], "about": "DFT at 0 K in the DFT code, on the lowest form that a search with potentials found, but for any that was set aside. r²SCAN relaxed it, and PBEsol and RPBE are single points, scaled to their own bulk volumes. The parted faces keep the boundary's repeat, with no larger reconstruction, and may keep part of the boundary. This sort missed its lab check, of clean boundaries in metals. The median of three of our higher-energy boundaries stood for a polycrystal. The energies were measured hot, and ours are at 0 K. Works of separation are unchecked."}, {"for": ["V"], "about": "DFT at 0 K in the DFT code, on the lowest form that a search with potentials found, but for any that was set aside. The parted faces keep the boundary's repeat, with no larger reconstruction, and may keep part of the boundary. This sort missed its lab check, of clean boundaries in metals. The median of three of our higher-energy boundaries stood for a polycrystal. The energies were measured hot, and ours are at 0 K. Works of separation are unchecked."}], "members": [{"member": "Fe", "note": "r²SCAN gives bulk iron a moment of 2.65 μB, where our other three methods give 2.0 to 2.2, so it's the outlier in magnetism, though it's the main method here.", "r²SCAN": 1.382, "PBEsol": 1.937, "RPBE": 1.656}, {"member": "Mo", "r²SCAN": 2.258, "PBEsol": 2.194, "RPBE": 2.015}, {"member": "Nb", "r²SCAN": 1.252, "PBEsol": 1.329, "RPBE": 1.203}, {"member": "Ta", "note": "With all its atoms free, the cleaved cell's thin grains or its second boundary changed, and r²SCAN's work of separation was 4.41 J/m². So the half of it around that boundary was held, which can leave the work a few per cent high. The grains are distorted even in their middles (an atom's neighbours lie up to 0.13 Å from their places), so the two boundaries interact. ", "r²SCAN": 1.327, "PBEsol": 1.382, "RPBE": 1.226}, {"member": "V"}, {"member": "W", "r²SCAN": 2.921, "PBEsol": 2.772, "RPBE": 2.574}]}, {"quantity": "the work of separation, in J/m²", "methods_and_checks": [{"for": ["Fe"], "about": "DFT at 0 K in the DFT code, on the lowest form that a search with potentials found, but for any that was set aside. The parted faces keep the boundary's repeat, with no larger reconstruction, and may keep part of the boundary. This sort missed its lab check, of clean boundaries in metals. The median of three of our higher-energy boundaries stood for a polycrystal. The energies were measured hot, and ours are at 0 K. Works of separation are unchecked."}, {"for": ["Mo", "Nb", "Ta", "W"], "about": "DFT at 0 K in the DFT code, on the lowest form that a search with potentials found, but for any that was set aside. r²SCAN relaxed it, and PBEsol and RPBE are single points, scaled to their own bulk volumes. The parted faces keep the boundary's repeat, with no larger reconstruction, and may keep part of the boundary. This sort missed its lab check, of clean boundaries in metals. The median of three of our higher-energy boundaries stood for a polycrystal. The energies were measured hot, and ours are at 0 K. Works of separation are unchecked."}, {"for": ["V"], "about": "DFT at 0 K in the DFT code, on the lowest form that a search with potentials found, but for any that was set aside. The parted faces keep the boundary's repeat, with no larger reconstruction, and may keep part of the boundary. This sort missed its lab check, of clean boundaries in metals. The median of three of our higher-energy boundaries stood for a polycrystal. The energies were measured hot, and ours are at 0 K. Works of separation are unchecked."}], "members": [{"member": "Fe", "note": "r²SCAN gives bulk iron a moment of 2.65 μB, where our other three methods give 2.0 to 2.2, so it's the outlier in magnetism, though it's the main method here.", "r²SCAN": 3.92, "PBEsol": 4.57, "RPBE": 3.12}, {"member": "Mo", "r²SCAN": 4.32, "PBEsol": 4.64, "RPBE": 3.72}, {"member": "Nb", "r²SCAN": 3.67, "PBEsol": 3.84, "RPBE": 3.12}, {"member": "Ta", "note": "With all its atoms free, the cleaved cell's thin grains or its second boundary changed, and r²SCAN's work of separation was 4.41 J/m². So the half of it around that boundary was held, which can leave the work a few per cent high. The grains are distorted even in their middles (an atom's neighbours lie up to 0.13 Å from their places), so the two boundaries interact. ", "r²SCAN": 4.42, "PBEsol": 4.48, "RPBE": 3.78}, {"member": "V"}, {"member": "W", "r²SCAN": 4.91, "PBEsol": 5.15, "RPBE": 4.28}]}, {"quantity": "the excess volume, in Å³/Å²", "methods_and_checks": [{"for": ["Fe"], "about": "DFT at 0 K in the DFT code, on the lowest form that a search with potentials found, but for any that was set aside. The parted faces keep the boundary's repeat, with no larger reconstruction, and may keep part of the boundary. This sort missed its lab check, of clean boundaries in metals. The median of three of our higher-energy boundaries stood for a polycrystal. The energies were measured hot, and ours are at 0 K. Works of separation are unchecked."}, {"for": ["Mo", "Nb", "Ta", "W"], "about": "DFT at 0 K in the DFT code, on the lowest form that a search with potentials found, but for any that was set aside. r²SCAN relaxed it, and PBEsol and RPBE are single points, scaled to their own bulk volumes. The parted faces keep the boundary's repeat, with no larger reconstruction, and may keep part of the boundary. This sort missed its lab check, of clean boundaries in metals. The median of three of our higher-energy boundaries stood for a polycrystal. The energies were measured hot, and ours are at 0 K. Works of separation are unchecked."}, {"for": ["V"], "about": "DFT at 0 K in the DFT code, on the lowest form that a search with potentials found, but for any that was set aside. The parted faces keep the boundary's repeat, with no larger reconstruction, and may keep part of the boundary. This sort missed its lab check, of clean boundaries in metals. The median of three of our higher-energy boundaries stood for a polycrystal. The energies were measured hot, and ours are at 0 K. Works of separation are unchecked."}], "members": [{"member": "Fe", "note": "r²SCAN gives bulk iron a moment of 2.65 μB, where our other three methods give 2.0 to 2.2, so it's the outlier in magnetism, though it's the main method here.", "r²SCAN": 0.21}, {"member": "Mo", "r²SCAN": 0.25}, {"member": "Nb", "r²SCAN": 0.09}, {"member": "Ta", "note": "With all its atoms free, the cleaved cell's thin grains or its second boundary changed, and r²SCAN's work of separation was 4.41 J/m². So the half of it around that boundary was held, which can leave the work a few per cent high. The grains are distorted even in their middles (an atom's neighbours lie up to 0.13 Å from their places), so the two boundaries interact. ", "r²SCAN": 0.14}, {"member": "V"}, {"member": "W", "r²SCAN": 0.24}]}]}